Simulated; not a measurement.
{"formula": "C10H7CuN7O", "space_group": "P-1", "property": "refractive index and optical absorption", "method": {"name": "r²SCAN+rVV10 by independent particles, moved to HSE06's gap, without excitons, local fields, phonons or spin–orbit coupling", "program": "dft", "known_error": "We have no test on magnets, and in our tests on 54 other crystals with direct gaps over 1.2 eV, it missed the refractive index measured below the gap by 3% on average."}, "notes": ["The onsets share the error of HSE06's gap. In our tests on nine magnetic oxides of copper, HSE06's gap was always wider than the measured one, by 1.4 eV on average.", "Coordinates of k are in the reciprocal axes of the conventional cell.", "The remaining notes are on the crystal's structure and ground state.", "Without a U, the gap in r²SCAN+rVV10 of a compound with moments on an open d shell can be several times too narrow.", "r²SCAN+rVV10 can choose the wrong magnetic order, or give one to a crystal that really has none."], "caution": "Some of these results are doubtful; see the notes after them.", "structure": {"cell": {"a": 7.018, "b": 7.302, "c": 11.305, "alpha": 80.91, "beta": 92.61, "gamma": 74.01}, "sites": [["Cu", "2i", 0.2305, 0.3959, 0.2305], ["C", "2i", 0.0579, 0.714, 0.5912], ["C", "2i", 0.0697, 0.2868, 0.9518], ["C", "2i", 0.2511, 0.646, 0.4386], ["C", "2i", 0.2028, 0.9816, 0.7542], ["C", "2i", 0.2072, 0.1534, 0.6833], ["C", "2i", 0.2727, -0.004, 0.0557], ["C", "2i", 0.3705, 0.8235, 0.7686], ["C", "2i", 0.3789, 0.6278, 0.8352], ["C", "2i", 0.3778, 0.1625, 0.6283], ["C", "2i", 0.4576, -0.0013, 0.3494], ["O", "2i", 0.4197, 0.466, 0.1177], ["N", "2i", 0.0167, 0.5925, 0.128], ["N", "2i", 0.0565, 0.3018, 0.3388], ["N", "2i", 0.1562, 0.1698, 0.0482], ["N", "2i", 0.1862, 0.7484, 0.5199], ["N", "2i", 0.3188, 0.5655, 0.3619], ["N", "2i", 0.3795, 0.8384, 0.0762], ["N", "2i", 0.4617, 0.1637, 0.2804], ["H", "2i", 0.0717, 0.9681, 0.7979], ["H", "2i", 0.0794, 0.2798, 0.6733], ["H", "2i", 0.2811, 0.6368, 0.9078], ["H", "2i", 0.3184, 0.9989, 0.3869], ["H", "2i", 0.3316, 0.5436, 0.7734], ["H", "2i", 0.4014, 0.6107, 0.1023], ["H", "2i", 0.3864, 0.2926, 0.5708]], "relaxed_in": "r²SCAN+rVV10", "starting_structure": "a measured one from the Crystallography Open Database"}, "values": {"refractive_index_at_long_wavelengths": 1.74, "electronic_permittivity": 3.03, "refractive_index_at_589_nm": 1.77, "refractive_index_at_589_nm_by_polarisation": {"at 49° from b": 1.56, "at 39° from c": 1.84, "at 47° from b": 1.89}, "birefringence_at_long_wavelengths": 0.313, "birefringence_at_589_nm": 0.335, "abbe_number": 36, "onset_of_direct_absorption_at_1_per_μm_eV": 3.81, "onset_above_band_gap_eV": 0.01, "onset_of_direct_absorption_at_10_per_μm_eV": 6.29, "direct_absorption_at_589_nm_per_μm": 0, "efficiency_of_an_ideal_solar_cell_0.5_μm_thick_by_direct_absorption_percent": 0.1}, "ground_state": {"method": "r²SCAN+rVV10", "program": "dft", "energy_above_hull_meV_per_atom": 313, "magnetic_order": "antiferromagnetic", "kind_of_order_is_decided_in_this_method": false}, "notes_on_the_results": {"notes": ["Every transition is moved up by 2.05 eV, which makes the least direct gap 3.81 eV, as in HSE06. That is also its band gap, to within 0.02 eV.", "The transition across r²SCAN+rVV10's least direct gap, at the zone-boundary point k = (0.5, 0, −0.5), is forbidden or nearly so: its Kane energy 2|p|²/m is under 0.01 eV. No transition at that point up to 3.0 eV higher has a mean Kane energy of 1 eV.", "Some polarisation reaches 1 per μm at 3.81 eV, and each has done so by 3.99 eV. But they don't all reach it at once until 5.73 eV.", "Up to 11 eV, the mean ε₂, smoothed by 0.1 eV, has peaks of 0.27 at 4.1 eV, 2.2 at 6.4 eV and 7.2 at 8.1 eV.", "The shift exceeds the gap that it corrects, so the strength of the absorption near the edge is uncertain. Where that absorption is strong, the index is uncertain too, even at long wavelengths. In a magnet one shift for all transitions is crude, and those within an ion's own shell, which colour many such crystals, are missing. Local fields, which are strong in a molecule or a molecular ion, would lower the index most along its bonds, and can halve the birefringence, though they hardly changed a carbonate's.", "The remaining notes are on the crystal's structure and ground state.", "Its volume ends 8% smaller than in the measured structure from which it began. The calculation leaves out thermal and zero-point expansion.", "The magnetic order is undecided, since the lowest states are too close to rank with confidence.", "The gap depends on the order: in r²SCAN+rVV10 and on the same k-points, another state, with a net moment of 1.0 μB per formula unit, has a gap that is 0.10 eV narrower."]}, "run_times": {"this_property": ["HSE06 single point with band energies (52 atoms, 18 k-points, bands at 6 k-points, spin-polarised): 89 s on 32 vCPUs (Intel Xeon).", "r²SCAN+rVV10 single point with independent-particle optics (52 atoms, 80 k-points, 237 bands, k·p interpolation between the k-points, spin-polarised): 3.2 min on 16 vCPUs (AMD EPYC).", "r²SCAN+rVV10 single point with independent-particle optics (52 atoms, 80 k-points, 1 k-point for the optics, 69 empty bands, spin-polarised): 3.0 min on 16 vCPUs (AMD EPYC).", "Together these used 2.4 vCPU-hours."]}}